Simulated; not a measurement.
{"formula": "RbNaPuF6", "space_group": "P-31c", "property": "band gap", "method": {"name": "HSE06, without phonons or spin–orbit coupling", "program": "dft", "known_error": "We have no test on such magnets, and in our tests on four magnetic dioxides of actinides HSE06 missed the measured gap by 0.3 eV on average."}, "notes": ["HSE06's band edges were sought on its k-mesh, at points where the ground state's bands lie at or near their edges, and where its own levels pointed to a narrower gap. So a place that symmetry doesn't fix is usually taken from those bands, and is only rough.", "Spin–orbit coupling, which is left out, splits a partly filled f shell, and may change this gap markedly.", "Coordinates of k are in the reciprocal axes of the conventional cell.", "The remaining notes are on the crystal's structure and ground state.", "A partly filled 5f shell has several states in r²SCAN, and a calculation can end in one that is up to 0.1 eV per atom above the lowest, with another gap and another ranking of the magnetic orders.", "r²SCAN puts the filled 5f levels of plutonium too high and the empty ones too low, so the real gap may be much wider than r²SCAN's, as it was by 1.5 to 2 eV in our tests of three dioxides.", "r²SCAN can choose the wrong magnetic order, or give one to a crystal that really has none."], "caution": "The crystal's structure or ground state is in some doubt; see the notes after the results.", "values": {"band_gap_eV": 3.97, "gap_type": "direct", "valence_top_at": "near k = (0.21, 0.21, 0.08)", "conduction_bottom_at": "near k = (0.21, 0.21, 0.08)", "least_direct_gap_eV": 3.97, "band_gap_with_spin_orbit_eV": null}, "structure": {"cell": {"a": 6.04, "c": 11.546}, "sites": [["Rb", "2b", 0, 0, 0], ["Na", "2c", "1/3", "2/3", 0.25], ["Pu", "2d", "2/3", "1/3", 0.25], ["F", "12i", 0.0177, 0.3799, 0.6498]], "relaxed_in": "r²SCAN", "starting_structure": "a calculated one from the Alexandria database"}, "ground_state": {"method": "r²SCAN", "program": "dft", "energy_above_hull_meV_per_atom": 73, "band_gap_eV": 1.5, "band_gap_with_spin_orbit_eV": 1.28, "magnetic_order": "ferromagnetic", "kind_of_order_is_decided_in_this_method": false}, "notes_on_the_results": {"notes": ["Both edges belong to the majority spin.", "The valence bands are as high at Γ, to within 0.01 eV.", "HSE06 with spin–orbit coupling isn't set up here for magnets. The change that the coupling makes in r²SCAN would leave a gap of 3.76 eV, but what it does to this partly filled shell there needn't hold in HSE06.", "The remaining notes are on the crystal's structure and ground state.", "The ground state's moments on plutonium are the spins alone, without the orbital moments that spin–orbit coupling brings. The real moments on plutonium, and their order, may be quite different, or they may vanish.", "The magnetic order is undecided, since the lowest states are too close to rank with confidence.", "A distortion to a lower symmetry strains the crystal by up to 1.8% and shifts atoms by up to 0.06 Å, which is averaged out in the structure that is given."]}, "run_times": {"this_property": ["HSE06 single point with band energies, 2 runs (18 atoms, 24 k-points, bands at 3 k-points, spin-polarised): 12 to 13 min each on 16 vCPUs (Intel Xeon).", "PBEsol+U single point, 2 runs (18 atoms, 12 k-points, spin-polarised): 27 to 33 s each on 4 vCPUs (Intel Xeon).", "PBEsol+U search for the lowest filling of the orbitals (18 atoms, 12 k-points, spin-polarised, light settings): 2.2 min on 4 vCPUs (Intel Xeon).", "Together these used 6.7 vCPU-hours."]}}